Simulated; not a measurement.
{"formula": "La12Fe6In", "space_group": "Im-3", "property": "altermagnetism and spin splitting", "method": {"name": "r²SCAN", "program": "dft", "known_error": "Its classing of a given order agreed with a second analysis for all 137 antiferromagnets in our tests, so it is as sure as the calculated order and structure."}, "notes": ["In the calculated order, spins are parallel out to 2.23 Å, and opposed in 1/3 of the Fe–Fe pairs at 4.20 Å. The real crystal's pattern can be another.", "The remaining notes are on the crystal's structure and ground state.", "r²SCAN puts the magnetic metals Cr, Fe and Co too low in energy beside many of their compounds, so one that has been made can seem unstable, most of all where that element is among its competing phases.", "r²SCAN can give a metal moments that are too large, or that the real one lacks, and can choose the wrong order."], "caution": "The crystal's structure or ground state is in some doubt; see the notes after the results.", "values": {"is_altermagnet": false, "largest_spin_moment_within_a_sphere_μB": 2.37}, "structure": {"cell": {"a": 10.318}, "sites": [["La", "24g", 0, 0.1951, 0.2998], ["Fe", "12e", 0.1079, 0, 0.5], ["In", "2a", 0, 0, 0]], "relaxed_in": "r²SCAN", "starting_structure": "a guess, made by putting other elements into a known structure and scaling its cell"}, "ground_state": {"method": "r²SCAN", "program": "dft", "energy_above_hull_meV_per_atom": 148, "magnetic_order": "antiferromagnetic", "kind_of_order_is_decided_in_this_method": false}, "notes_on_the_results": {"notes": ["It isn't an altermagnet, since a translation takes one spin's atoms to the other's, which makes the two spins' bands the same at every k-point. None of the orders that were searched is one.", "The remaining notes are on the crystal's structure and ground state.", "The magnetic order is undecided, since the lowest states are too close to rank with confidence.", "A non-collinear magnetic order, of which none was calculated, is likely to be lower.", "In its magnetic order, a distortion strains the crystal by up to 1.1% and shifts atoms by up to 0.05 Å, which is averaged out in the structure that is given."]}}